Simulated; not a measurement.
{"formula": "Ti8NiAg3", "space_group": "P4/mmm", "property": "electric field gradients and quadrupole couplings", "method": {"name": "r²SCAN", "program": "our DFT code", "known_error": "In our tests on 74 crystals, none a known magnet or with a U, 83 quadrupole couplings lay typically 10% from the measured ones, but small ones can be far off, and in four salts with nearly degenerate d orbitals Fe's Mössbauer splittings were mostly 1.6 to 3 times too large."}, "notes": ["The gradients are for atoms at rest. Vzz is the tensor's principal value of largest size. A coupling is the size of eQVzz/h, for the isotope's tabulated quadrupole moment Q (Stone, IAEA, INDC(NDS)-0833, 2021). A site's number counts its element's sites in the structure's order.", "The gradient at Ni is less sure than the known error says. In our repeats of gradients over 0.3 × 10²¹ V/m² that passed our other checks, our DFT code's and VASP's sizes differed by over a quarter at 17 of 48 sites of Ni and 12 of 44 of Ir, against 4% of all others.", "The gradients are those of the magnetic state, whose order, uneven filling of the orbitals or slight distortion can give a site a gradient or an asymmetry that the structure's symmetry forbids. Where it makes a site's atoms differ, the largest is given. An NQR line leaves out the hyperfine field of that order, which would split it."], "caution": "Some of these results are doubtful; see the notes after them.", "structure": {"cell": {"a": 2.954, "c": 22.61}, "sites": [["Ti", "2g", 0, 0, 0.15], ["Ti", "2g", 0, 0, 0.3286], ["Ti", "2h", 0.5, 0.5, 0.0682], ["Ti", "2h", 0.5, 0.5, 0.4104], ["Ni", "1a", 0, 0, 0], ["Ag", "1b", 0, 0, 0.5], ["Ag", "2h", 0.5, 0.5, 0.2391]], "relaxed_in": "r²SCAN", "starting_structure": "a guess, made by putting other elements into another crystal's structure, and relaxing or resizing it with learned potentials"}, "values": {"sites": {"Ti1": {"Vzz_1e21_V_per_m2": 1.33, "asymmetry": 0.0, "Vzz_axis": "along c", "isotope": "49Ti", "quadrupole_coupling_size_MHz": 7.94, "highest_NQR_line_MHz": 1.7}, "Ti2": {"Vzz_1e21_V_per_m2": 0.7, "asymmetry": 0.0, "Vzz_axis": "along c", "isotope": "49Ti", "quadrupole_coupling_size_MHz": 4.2, "highest_NQR_line_MHz": 0.9}, "Ti3": {"Vzz_1e21_V_per_m2": 0.73, "asymmetry": 0.0, "Vzz_axis": "along c", "isotope": "49Ti", "quadrupole_coupling_size_MHz": 4.39, "highest_NQR_line_MHz": 0.94}, "Ti4": {"Vzz_1e21_V_per_m2": 0.69, "asymmetry": 0.0, "Vzz_axis": "along c", "isotope": "49Ti", "quadrupole_coupling_size_MHz": 4.15, "highest_NQR_line_MHz": 0.889}, "Ni": {"Vzz_1e21_V_per_m2": -1.75, "asymmetry": 0.0, "isotope": "61Ni", "quadrupole_coupling_size_MHz": 6.87, "highest_NQR_line_MHz": 3.43}, "Ag1": {"Vzz_1e21_V_per_m2": -4.85, "asymmetry": 0.0}, "Ag2": {"Vzz_1e21_V_per_m2": -4.87, "asymmetry": 0.0}}}, "ground_state": {"method": "r²SCAN", "program": "our DFT code", "energy_above_hull_meV_per_atom": 0, "magnetic_order": "antiferromagnetic", "kind_of_order_is_decided_in_this_method": false}, "notes_on_the_results": {"notes": ["At Ni, Ag1 and Ag2, a coarser mesh of k-points may change the gradient by up to a quarter, or by 0.04 × 10²¹ V/m² where it is small.", "The remaining notes are on the crystal's structure and ground state.", "The magnetic order is undecided, since the lowest states are too close to rank with confidence. Only some starts reach its moments, and DFT often gives such a metal moments that the real one lacks, so this one's may not be real."]}, "run_times": {"this_property": ["Our DFT code, r²SCAN single point with electric field gradients, 2 runs (24 atoms, spin-polarised): 69 s (288 k-points) and 2.9 min (484 k-points) on 16 vCPUs."]}}